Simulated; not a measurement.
{"formula": "In2PuCl6", "space_group": "P2_1/c", "property": "relaxed structure and formation energy", "method": {"name": "r²SCAN+U (U = 1 eV on Pu)", "program": "dft", "known_error": "On 18 oxides and halides of Np and Pu in our tests, each left out of the fit of its elements' energies, it missed measured formation enthalpies by 0.04 eV per atom on average, but, partly against estimated enthalpies, it put some halides 0.05 to 0.27 too low."}, "notes": ["A learned potential took the relaxation's first steps, and DFT finished it. No distortion of lower symmetry was looked for, except any that an order of spins or orbitals brings, so the crystal may be unstable against one.", "The values with spin–orbit coupling rest on a further run, with no atom moved and the spins started along c. All the others leave it out.", "The hull is built from a list of measured and predicted phases of these elements, in the same method. Most of those were relaxed by a learned potential and then loosely by DFT, which in a few left the potential's cell as it was.", "The energies of the metals with a U, and of O₂, F₂ and Cl₂, each have a shift that is fitted to measured formation enthalpies.", "The density takes Pu's mass number as 244.", "A label such as Cl1 counts that element's sites, in the structure's order.", "The formation energy is relative to tetragonal In, Pu's fitted energy and Cl₂'s fitted energy.", "Our list of phases has no other structure of this formula, so none was compared.", "The moments on plutonium are the spins alone, without the orbital moment, which opposes the spin and is usually as large or larger. The real moments on plutonium, and their order, may be quite different, or they may vanish.", "Plutonium has no stable isotope, so this crystal is radioactive.", "The formation energy isn't corrected for spin–orbit coupling.", "In our tests on NpO₂ and PuO₂, the gap in r²SCAN+U was 0.9 to 1.4 eV too narrow (against the measured gaps in McCleskey et al., J. Appl. Phys. 113, 013515, 2013).", "r²SCAN+U can choose the wrong magnetic order, or give one to a crystal that really has none."], "caution": "Some of these results are doubtful; see the notes after them.", "structure": {"cell": {"a": 7.117, "b": 8.475, "c": 11.72, "beta": 122.78}, "sites": [["In", "4e", 0.2896, 0.0937, 0.7549], ["Pu", "2a", 0, 0, 0], ["Cl", "4e", 0.1472, 0.0477, 0.2545], ["Cl", "4e", 0.2436, 0.7455, 0.072], ["Cl", "4e", 0.3498, 0.1532, 0.0369]], "relaxed_in": "r²SCAN+U (U = 1 eV on Pu)", "before_relaxation": {"source": "a guess, made by putting other elements into a known structure and scaling its cell", "space_group": "P2_1/c", "cell": {"a": 7.687, "b": 8.213, "c": 12.787, "beta": 119.73}, "sites": [["In", "4e", 0.317, 0.0832, 0.7788], ["Pu", "2a", 0, 0, 0], ["Cl", "4e", 0.0705, 0.0743, 0.2234], ["Cl", "4e", 0.2403, 0.7377, 0.0879], ["Cl", "4e", 0.327, 0.1733, 0.0385]]}}, "values": {"formation_energy_eV_per_atom": -1.585, "energy_above_hull_meV_per_atom": 147, "band_gap_eV": 0.78, "gap_is_direct": false, "least_direct_gap_eV": 0.79, "density_g_per_cm3": 3.84, "volume_Å3_per_atom": 33.02, "magnetic_order": "ferromagnetic", "kind_of_order_is_decided_in_this_method": false, "net_moment_μB_per_formula_unit": 4.0, "band_gap_with_spin_orbit_eV": 0.85, "dimensions_of_bonding": 3, "is_polar": false, "nearest_neighbours_Å": {"Pu–Cl": 2.6, "In–Cl": 3.12}, "neighbours": {"In": "7 Cl at 3.12 to 3.54 Å [1 more Cl at 3.87 Å]", "Pu": "6 Cl (2 at 2.60, 2 at 2.61 and 2 at 2.63 Å) [PuCl₆ octahedron]", "Cl1": "1 Pu at 2.60 Å and 2 In at 3.20 and 3.28 Å", "Cl2": "1 Pu at 2.61 Å and 2 In at 3.12 and 3.49 Å", "Cl3": "1 Pu at 2.63 Å and 3 In (1 at 3.13, 1 at 3.18 and 1 at 3.54 Å)"}, "lowest_mixture_of_other_formulas": [{"formula": "In2PuCl5", "space_group": "Pnma", "share_of_atoms": 0.667, "formation_energy_eV_per_atom": -1.728, "structure_is_from": "Alexandria"}, {"formula": "InCl3", "space_group": "C2/m", "share_of_atoms": 0.222, "formation_energy_eV_per_atom": -1.381, "structure_is_by_analogy": true}, {"formula": "PuCl3", "space_group": "P6_3/m", "share_of_atoms": 0.111, "formation_energy_eV_per_atom": -2.461, "structure_is_from": "the Materials Project"}], "energy_above_that_mixture_meV_per_atom": 147}, "notes_on_the_results": {"notes": ["The crystal's relaxation moved far from the starting structure.", "Through its 7 Cl, In shares edges with 3 In and 3 Pu, and corners with 4 In and 1 Pu. Through its 6 Cl, Pu shares edges with 6 In, and corners with 2 In.", "The magnetic order is undecided, since the lowest states are too close to rank with confidence. The spins lie 7.1 Å or more apart and hardly couple, so they would be paramagnetic at all but the lowest temperatures.", "Occupations of the f shells' natural orbitals, out of 1 for each spin, with U = 1 eV on Pu: Pu, majority 0.99 × 4, 0.20, 0.19, 0.11 and minority 0.12, 0.11, 0.09, 0.04, 0.03 × 2, 0.00. These 5f orbitals are found without spin–orbit coupling, which would mix them, so the real states are combinations of them.", "The electrons with a U may settle in several states, and this is the lowest that a search found in this cell.", "The band gap is indirect, from a point near k = (0.03, 0.31, 0.03) to Γ. At their nearest, the two edges' k-points lie 0.23 Å⁻¹ apart. Both edges of the gap belong to the majority spin. The least direct gap within one spin lies at a point near k = (0.04, 0.25, 0.01). Here k is in the reciprocal axes of the conventional cell."]}, "run_times": {"relaxation_and_ground_state": ["The learned potential PET-OMat, first guess at the structure, which DFT may not use (18 atoms): 14 s on 4 vCPUs (AMD EPYC).", "r²SCAN+U single point, 18 runs (spin-polarised): from 37 s (18 atoms, 24 k-points, light settings) to 3.4 min (18 atoms, 96 k-points) on 16 vCPUs (Intel Xeon), summing to 23 min.", "r²SCAN+U single point, 2 runs (18 atoms, 12 k-points, spin-polarised, light settings): 64 s to 1.7 min each on 4 vCPUs (Intel Xeon).", "r²SCAN+U search for the lowest filling of the orbitals, 2 runs (18 atoms, 4 k-points, spin-polarised, light settings): 80 s to 1.7 min each on 4 vCPUs (Intel Xeon).", "r²SCAN+U relaxation, 5 runs (spin-polarised): from 2.2 min (18 atoms, 36 k-points, 2 steps) to 21 min (18 atoms, 36 k-points, 24 steps) on 16 vCPUs (Intel Xeon), summing to 36 min.", "r²SCAN+U single point with band energies, 4 runs (18 atoms, spin-polarised): from 56 s (24 k-points, bands at 20 k-points) to 2.5 min (72 k-points, bands at 88 k-points) on 16 vCPUs (Intel Xeon), summing to 6.7 min.", "r²SCAN+U+SOC single point with band energies (18 atoms, 24 k-points, bands at 20 k-points): 5.8 min on 16 vCPUs (Intel Xeon).", "Together these used 20 vCPU-hours."]}}